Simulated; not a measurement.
{"series": "Loss of SiH3 from Ge(SiH3)Z3 as a radical, in the gas", "what_changes": "the ligand Z, which stays", "about": "These values are gathered from the members' own records, and the series may have further members that aren't given here. A pair of members is compared in the methods that have both. The methods disagree on it if two put it in opposite orders, each by more than any stated margin, and it's otherwise too close to tell if one is within that margin. Signs are counted likewise. A percentage is null where the mean size is within the margin. Agreement between methods doesn't show that they're right.", "quantities": [{"quantity": "the reaction's enthalpy at 298 K, in kJ/mol", "methods_and_checks": ["Single points, in Gaussian bases, on PBE0-D3(BJ) structures, with shared vibrational and spin–orbit terms. CCSD(T) is in a triple-zeta basis, with MP2's correction to quadruple zeta. A member may never have been made. The check that follows covers only the members that are marked as within it. On 36 measured main-group bond enthalpies (nearly all to H, halogens or alkyls, and none of them to Ga or In), ωB97M-V is off by a mean of 10 kJ/mol (3.1%), and passes the marks that were set beforehand."], "members": [{"member": "GeH3(SiH3) (Z = H)", "note": "It's within the check.", "ωB97M-V": 303.9, "PBE0-D3(BJ)": 298.4, "r²SCAN-D4": 287.0, "ωB97M(2)": 308.2, "CCSD(T)": 305.6}, {"member": "GeMe3(SiH3) (Z = Me)", "note": "It's within the check.", "ωB97M-V": 307.1, "PBE0-D3(BJ)": 300.6, "r²SCAN-D4": 288.3, "ωB97M(2)": 311.6, "CCSD(T)": 309.8}, {"member": "Ge(SiH3)4 (Z = SiH3, silyl)", "note": "It's within the check.", "ωB97M-V": 290.3, "PBE0-D3(BJ)": 285.0, "r²SCAN-D4": 271.3, "ωB97M(2)": 295.9, "CCSD(T)": 291.2}, {"member": "Ge(SiH3)Cl3 (Z = Cl)", "note": "It's within the check.", "ωB97M-V": 294.1, "PBE0-D3(BJ)": 285.3, "r²SCAN-D4": 271.2, "ωB97M(2)": 301.6, "CCSD(T)": 301.1}], "agreement": {"margin": 4.0, "all methods": {"on_each_member's_sign": {"agree": 4, "disagree": 0}, "on_each_pair's_order": {"agree": 4, "disagree": 0, "too_close_to_tell": 2}}, "PBE0-D3(BJ) against ωB97M-V": {"on_each_member's_sign": {"agree": 4, "disagree": 0}, "on_each_pair's_order": {"agree": 4, "disagree": 0, "too_close_to_tell": 2}, "mean_difference": -6.53, "mean_absolute_difference_as_percent_of_the_mean_size": 2.2, "mean_absolute_difference_in_changes_between_members_as_percent_of_their_mean_size": 19.1}, "r²SCAN-D4 against ωB97M-V": {"on_each_member's_sign": {"agree": 4, "disagree": 0}, "on_each_pair's_order": {"agree": 4, "disagree": 0, "too_close_to_tell": 2}, "mean_difference": -19.4, "mean_absolute_difference_as_percent_of_the_mean_size": 6.5, "mean_absolute_difference_in_changes_between_members_as_percent_of_their_mean_size": 30.2}, "ωB97M(2) against ωB97M-V": {"on_each_member's_sign": {"agree": 4, "disagree": 0}, "on_each_pair's_order": {"agree": 4, "disagree": 0, "too_close_to_tell": 2}, "mean_difference": 5.47, "mean_absolute_difference_as_percent_of_the_mean_size": 1.8, "mean_absolute_difference_in_changes_between_members_as_percent_of_their_mean_size": 17.8}, "CCSD(T) against ωB97M-V": {"on_each_member's_sign": {"agree": 4, "disagree": 0}, "on_each_pair's_order": {"agree": 4, "disagree": 0, "too_close_to_tell": 2}, "mean_difference": 3.08, "mean_absolute_difference_as_percent_of_the_mean_size": 1.0, "mean_absolute_difference_in_changes_between_members_as_percent_of_their_mean_size": 32.1}}}, {"quantity": "the length of the bond that breaks, in Å", "methods_and_checks": ["Relaxed in PBE0-D3(BJ), in the DFT code. On 33 measured gas-phase bond lengths, PBE0-D3(BJ) is off by a mean of 0.009 Å (0.5%), and passes the marks that were set beforehand."], "members": [{"member": "GeH3(SiH3) (Z = H)", "PBE0-D3(BJ)": 2.37}, {"member": "GeMe3(SiH3) (Z = Me)", "PBE0-D3(BJ)": 2.381}, {"member": "Ge(SiH3)4 (Z = SiH3, silyl)", "PBE0-D3(BJ)": 2.371}, {"member": "Ge(SiH3)Cl3 (Z = Cl)", "PBE0-D3(BJ)": 2.377}]}]}